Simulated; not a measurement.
{"formula": "As2O3", "space_group": "P2_1/c", "property": "effective masses", "method": {"name": "r²SCAN+rVV10 without spin–orbit coupling or phonons, as the bare bands' conductivity masses, averaged over each edge's carriers at 300 K", "program": "The DFT code and BoltzTraP2 26.3.1", "known_error": "We have no test on bands as narrow as its holes', whose masses depend strongly on the functional, and whose real carriers often hop as small polarons, while in our tests the electrons' masses of 12 semiconductors were 8% off HSE06's."}, "notes": ["A carrier's mass is the harmonic mean over directions.", "The distance to the next band is the least at one k-point, among the states within 0.1 eV of the edge.", "Coordinates of k are in the reciprocal axes of the conventional cell.", "The remaining notes are on the crystal's structure and ground state.", "The gap in r²SCAN+rVV10 is typically 20 to 30% too narrow, by our tests."], "structure": {"cell": {"a": 4.525, "b": 12.844, "c": 6.68, "beta": 127.92}, "sites": [["As", "4e", 0.1551, 0.1481, 0.1493], ["As", "4e", 0.2852, 0.099, 0.7413], ["O", "4e", -0.0006, 0.5997, 0.6564], ["O", "4e", 0.1408, 0.2176, 0.5678], ["O", "4e", 0.3129, 0.6399, 0.4491]], "relaxed_in": "r²SCAN+rVV10", "starting_structure": "a measured one from the Crystallography Open Database"}, "values": {"electron_mass_mₑ": 0.92, "electron_masses_by_direction_mₑ": {"along b": 0.65, "normal to the ab plane": 0.83, "along a": 1.9}, "electron_mass_within_layers_mₑ": 1.2, "electron_density_of_states_mass_mₑ": 1.5, "effective_density_of_conduction_states_at_300_K_per_cm3": 4.7e+19, "conduction_bottom_at": "near k = (0.37, 0, −0.62)", "distance_to_the_next_conduction_band_eV": 0.14, "hole_mass_mₑ": 3.1, "hole_masses_by_direction_mₑ": {"at 6° from a": 2.0, "along b": 4.1, "at 6° from the normal to the ab plane": 4.3}, "hole_mass_within_layers_mₑ": 2.8, "hole_density_of_states_mass_mₑ": 4.8, "effective_density_of_valence_states_at_300_K_per_cm3": 2.7e+20, "valence_top_at": "near k = (0.09, 0.06, 0.02)", "distance_to_the_next_valence_band_eV": 0.0}, "ground_state": {"method": "r²SCAN+rVV10", "program": "dft", "energy_above_hull_meV_per_atom": 0, "magnetic_order": "none"}, "run_times": {"this_property": ["r²SCAN+rVV10 single point with band energies, 5 runs (20 atoms, 30 k-points): from 10 s (bands at 65 k-points) to 26 s (bands at 320 k-points) on 16 vCPUs (AMD EPYC), summing to 88 s.", "r²SCAN+rVV10 single point with band energies, 2 runs (20 atoms, 30 k-points): 7 s (bands at 2 k-points) and 14 s (bands at 5 k-points) on 4 vCPUs (AMD EPYC).", "BoltzTraP2, band interpolation and Boltzmann transport (20 atoms, 8 bands, 561 irreducible k-points): 24 s on 4 vCPUs (AMD EPYC).", "Together these used 26 vCPU-minutes."]}}